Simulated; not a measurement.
{"formula": "Co2Fe3Sn(PO4)6", "space_group": "P1", "property": "Bader charges", "method": {"name": "r²SCAN+U (U = 2.3 eV on Co and 2.5 eV on Fe), with Bader's analysis of the density", "program": "our DFT code", "known_error": "In our tests on over 100 crystals, our DFT code's and VASP's mean charges of an element differed by 0.01 e in the median, and by about 0.3 e at most, in perchlorates, where our DFT code's match a calculation with all the electrons."}, "notes": ["Sites are numbered by element in the order of the structure's list, and are given only where an element's atoms differ by 0.05 e or more.", "A Bader charge is not an oxidation state: in a salt it's usually smaller, and in an alloy it also counts how the atoms share the space.", "Our own script averages the atoms' charges, and gives any maximum of the density on a bond between two like atoms of a non-metal or metalloid to those atoms.", "Electrons between the atoms, as in an electride, count as an atom's unless the density has a maximum there.", "The values leave out spin–orbit coupling.", "The remaining notes are on the crystal's structure and ground state.", "r²SCAN+U can choose the wrong magnetic order, or give one to a crystal that really has none.", "With a U, an order of the d orbitals can distort a crystal far more than it really does."], "caution": "The crystal's structure or ground state is in some doubt; see the notes after the results.", "values": {"mean_charges_e": {"Co": 1.61, "Fe": 2.06, "Sn": 2.75, "P": 3.9, "O": -1.48}, "charges_of_unlike_sites_e": {"Co1": 1.68, "Co2": 1.54, "O1": -1.49, "O2": -1.47, "O3": -1.47, "O4": -1.5, "O5": -1.48, "O6": -1.49, "O7": -1.45, "O8": -1.49, "O9": -1.47, "O10": -1.49, "O11": -1.47, "O12": -1.51, "O13": -1.5, "O14": -1.48, "O15": -1.49, "O16": -1.47, "O17": -1.5, "O18": -1.47, "O19": -1.49, "O20": -1.49, "O21": -1.5, "O22": -1.46, "O23": -1.47, "O24": -1.5}, "mean_basin_volumes_Å3": {"Co": 10.2, "Fe": 7.5, "Sn": 9.5, "P": 2.8, "O": 15.1}}, "structure": {"cell": {"a": 8.433, "b": 8.455, "c": 8.469, "alpha": 61.03, "beta": 61.09, "gamma": 61.21}, "sites": [["Co", "1a", 0, 0, 0], ["Co", "1a", 0.4946, 0.4952, 0.4966], ["Fe", "1a", 0.1445, 0.147, 0.1449], ["Fe", "1a", 0.353, 0.3553, 0.354], ["Fe", "1a", 0.8541, 0.8558, 0.8533], ["Sn", "1a", 0.6424, 0.6426, 0.6405], ["P", "1a", 0.0466, 0.4504, 0.7514], ["P", "1a", 0.2453, 0.957, 0.546], ["P", "1a", 0.449, 0.7521, 0.0464], ["P", "1a", 0.5467, 0.2464, 0.9568], ["P", "1a", 0.7508, 0.0502, 0.4494], ["P", "1a", 0.9569, 0.5486, 0.2448], ["O", "1a", 0.0004, 0.3933, 0.1751], ["O", "1a", 0.0609, 0.2518, 0.9092], ["O", "1a", 0.089, 0.941, 0.7455], ["O", "1a", 0.1075, 0.5087, 0.3193], ["O", "1a", 0.1761, 0.9976, 0.3913], ["O", "1a", 0.2426, 0.439, 0.592], ["O", "1a", 0.2488, 0.9076, 0.0612], ["O", "1a", 0.319, 0.1093, 0.5035], ["O", "1a", 0.3939, 0.173, 0.998], ["O", "1a", 0.4037, 0.7555, 0.5598], ["O", "1a", 0.4373, 0.5935, 0.2418], ["O", "1a", 0.4867, 0.6831, 0.8914], ["O", "1a", 0.5011, 0.3211, 0.1088], ["O", "1a", 0.5584, 0.405, 0.7557], ["O", "1a", 0.5916, 0.2458, 0.4351], ["O", "1a", 0.6052, 0.8249, 0.9974], ["O", "1a", 0.6826, 0.8942, 0.4854], ["O", "1a", 0.7477, 0.0928, 0.94], ["O", "1a", 0.7548, 0.5604, 0.4033], ["O", "1a", 0.8182, 0.003, 0.608], ["O", "1a", 0.8925, 0.4825, 0.6829], ["O", "1a", 0.9093, 0.063, 0.2513], ["O", "1a", 0.9401, 0.7485, 0.0889], ["O", "1a", 0.9948, 0.6102, 0.819]], "relaxed_in": "r²SCAN+U (U = 2.3 eV on Co and 2.5 eV on Fe)", "starting_structure": "a calculated one from the Alexandria database"}, "ground_state": {"method": "r²SCAN+U", "program": "our DFT code", "energy_above_hull_meV_per_atom": 46, "magnetic_order": "ferrimagnetic", "kind_of_order_is_decided_in_this_method": false}, "notes_on_the_results": {"notes": ["The remaining notes are on the crystal's structure and ground state.", "The crystal's structure is within 0.1 Å of space group R3.", "The crystal's relaxation began in space group R3 with 36 atoms in the primitive cell, and didn't keep that symmetry.", "The magnetic order is undecided, since the lowest states are too close to rank with confidence.", "The ground state's Fermi level lies about 0.1 eV below a gap of about 2.4 eV, with 1 hole between them for every 36 atoms. A functional without exact exchange, or a high symmetry, can spread out a carrier that the real crystal traps.", "The crystal comes out as a metal with its U, which suits insulators: a U favours moments, and an order of charges or orbitals that would open a gap can be missed."]}, "run_times": {"this_property": ["Our DFT code, r²SCAN+U single point with Bader charges (36 atoms, 6×6×6 k-mesh, spin-polarised): 9.6 min on 16 vCPUs (AMD EPYC)."]}}